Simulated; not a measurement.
{"property": "XPS core-level shifts at a defect", "host": "rock-salt MgO", "formula": "MgO", "space_group": "Fm-3m", "defect": "F on a site of O next to an interstitial H", "symbol": "F_O–H_i(0)", "charge": 0, "series": ["Core-level shifts of F in rock-salt MgO", "Core-level shifts of the host's atoms around a guest on a site of O next to an interstitial H in rock-salt MgO"], "method": "Every value is calculated by DFT, and not measured, in the plane-wave PAW program VASP 6.6.1. The cell has 160 sites, on a lattice from r²SCAN in our DFT code, with one mean-value k-point, a cutoff of 410 eV and the PAW files F, H, Mg_GW and O. The start is the lowest state of this charge in an earlier search of many sites, shapes and spins, in r²SCAN and HSE06. Its relaxation is in the meta-GGA r²SCAN, as a closed shell. That state's bonds, charges and core levels are used to choose at most three atoms, within 5.5 Å of the defect. On that structure, r²SCAN, the screened hybrid HSE06 and the GGA PBEsol give each one's binding energy as the difference of two total energies (ΔSCF), without and with a whole core hole. Its electron leaves the cell, the valence electrons relax, and the atoms and the other core electrons are held. The hole has no spin, and there is no spin–orbit coupling. Such an energy holds a constant of the PAW file, so only its shift is given, from a reference in the same supercell. Our own code aligns each cell with the perfect one by its far atoms' core levels, and takes out the potential of a charged defect's images, as Kumagai and Oba's point charges (Phys. Rev. B 89, 195205) in the crystal's calculated static permittivity. Bader charges are from critic2, with the smooth valence density summed in the whole density's basins, so they can differ from all-electron ones. The warm-ups start from neutral atoms' density, which in a charged cell draws a harmless warning from VASP's mixer (BRMIX).", "definitions": "A positive shift is to a higher binding energy. It's that between two peaks of one sample, with one Fermi level, in the limit of few defects. A defect that moves the Fermi level also moves all the peaks together, which isn't counted. A charged defect's own potential is counted, with no screening by free carriers or by a nearby defect of the other sign. The initial-state part is from the Kohn–Sham core level in the ground state, and the screening part is the rest, which is negative where the electrons screen the hole better than at the reference. The final state is the one that an SCF with a closed shell reached, and there are no satellites, widths or intensities. Few atoms lie beside a dilute defect, so a shift doesn't show that its peak could be seen. A small v is a vacancy.", "lab_check": "This method missed its lab check, whose mark was a mean miss of 25%. On 36 shifts of a host's atom with one or two known bonds changed, r²SCAN's mean miss was 0.63 eV, or 56% of the measured shifts' mean size (59% in HSE06 and 52% in PBEsol). Of the 34 that were measured at 0.3 eV or more, it gave 33 the right sign and 1 almost no shift, but it gave the smaller shift of Si–H in silicon the wrong sign. All are lines of O, C, Si, Ge or As, so no metal's line was checked, and none was measured at a lone defect in a bulk crystal. They are of the same bond at a surface, at an interface or in a film, where its strain, screening and charge differ. Our shift was too large in 13 of the 14 where our defect was charged (mostly O–H), and too small in 15 of the 22 where it was neutral. On 6 shifts between two forms of a guest, mostly in heavily doped or implanted samples, r²SCAN's mean miss was 2.55 eV (89%), with every sign right. Most of that miss is from two shifts in SiO₂ between forms of opposite charge, which it made about 2.5 times too large.", "known_error": "In our tests in r²SCAN, a cell about twice as large moved 35 shifts at 16 charged defects by a mean 0.02 eV (1.5% of their mean size) and at most 0.08, and 12 shifts at 6 neutral ones by a mean 0.04 eV (6%) and at most 0.15, at a deep defect in silicon. A cutoff of 600 eV with harder PAW files for the light elements moved 20 shifts by a mean 0.01 eV (0.7%). Like atoms' core levels in the perfect cells differ by up to 0.04 eV, and mostly by under 0.01, so a shift of under 0.1 eV means little. Searching 61 defects again, with three times the random moves, found a lower state at 7 of their 183 stable charges (4%).", "notes": ["H has no core level.", "In our test on one pair of gas molecules, the frozen core of this PAW file for Mg made the Mg 2p shift 13% larger than all-electron ΔSCF's in PySCF."], "lines": [{"line": "F 1s", "atom": "F1", "which": "the defect's own F", "neighbours_in_r²SCAN": "3 Mg at 1.89 Å", "Bader_charge_in_r²SCAN_e": -0.91, "against": "the line of F_O(+1) in the same crystal", "shift_eV": {"r²SCAN": -2.02, "HSE06": -1.98, "PBEsol": -1.88}, "agreement_between_methods": "The three methods agree on the sign. They span 0.14 eV, or 7% of their mean size.", "parts_in_r²SCAN_eV": {"initial_state": -2.36, "screening": 0.34}, "alignment_and_images_included_in_r²SCAN_eV": -0.36, "reference_sites_in_r²SCAN": [{"neighbours": "6 Mg at 2.21 Å", "Bader_charge_e": -0.94}]}, {"line": "Mg 2p", "atom": "Mg6", "which": "the Mg whose bonds the defect changes most, or one of several such, which is on or near a site of its own, 1.9 Å from the nearest part of the defect", "neighbours_in_r²SCAN": "1 F at 1.89 Å and 5 O at 2.00 to 2.15 Å", "Bader_charge_in_r²SCAN_e": 1.67, "against": "the line of Mg in the perfect crystal", "shift_eV": {"r²SCAN": 0.15, "HSE06": 0.16, "PBEsol": 0.15}, "agreement_between_methods": "The three methods agree on the sign. They span 0.01 eV, or 7% of their mean size.", "parts_in_r²SCAN_eV": {"initial_state": 0.1, "screening": 0.05}, "alignment_and_images_included_in_r²SCAN_eV": 0.01, "reference_sites_in_r²SCAN": [{"neighbours": "6 O at 2.10 Å", "Bader_charge_e": 1.67}]}, {"line": "O 1s", "atom": "O10", "which": "of the O at and around the defect, the one with the largest initial-state shift, which is on or near a site of its own, 2.3 Å from the nearest part of the defect", "neighbours_in_r²SCAN": "6 Mg at 2.03 to 2.16 Å", "Bader_charge_in_r²SCAN_e": -1.66, "against": "the line of O in the perfect crystal", "shift_eV": {"r²SCAN": -0.33, "HSE06": -0.32, "PBEsol": -0.3}, "agreement_between_methods": "The three methods agree on the sign. They span 0.03 eV, or 9% of their mean size.", "parts_in_r²SCAN_eV": {"initial_state": -0.29, "screening": -0.04}, "alignment_and_images_included_in_r²SCAN_eV": 0.01, "reference_sites_in_r²SCAN": [{"neighbours": "6 Mg at 2.10 Å", "Bader_charge_e": -1.67}]}], "structure_in_r²SCAN": {"shape": "One F lies 0.77 Å from a 6-fold site of O, with 1 H at 1.89 Å and 3 Mg at 1.89 Å. One H lies between the sites, with 3 Mg at 1.77 Å and 1 F at 1.89 Å. Those two atoms are 1.89 Å apart.", "largest_force_eV_per_Å": 0.02, "triplet_above_the_closed_shell_at_this_structure_and_k_point_eV": 5.5, "nearest_and_most_shifted_atoms": {"columns": "atom, x, y and z (Å from the defect's middle), Bader charge (e), and initial-state shift (eV; F 1s, Mg 2p and O 1s) from its own site in the perfect crystal, or for one of the defect's own atoms from its reference", "rows": ["F1 0.547 0.547 -0.547 -0.91 -2.36", "H2 -0.547 -0.547 0.548 -0.74 –", "Mg3 0.063 0.064 2.087 +1.66 +0.01", "Mg4 -2.086 0.065 -0.065 +1.66 +0.01", "Mg5 0.066 -2.087 -0.063 +1.66 +0.01", "Mg6 0.129 0.128 -2.345 +1.67 +0.10", "Mg7 2.344 0.127 -0.126 +1.67 +0.10", "Mg8 0.127 2.345 -0.128 +1.67 +0.10", "O9 -2.095 -2.095 -0.123 -1.66 -0.29", "O10 0.125 -2.095 2.095 -1.66 -0.29", "O11 -2.095 0.125 2.095 -1.66 -0.29", "O12 2.278 2.279 -0.104 -1.66 -0.19", "O13 0.103 2.279 -2.279 -1.66 -0.19", "O14 2.280 0.103 -2.279 -1.66 -0.18", "Mg15 -1.993 -1.992 1.992 +1.67 +0.07", "Mg16 2.217 2.216 -2.216 +1.67 +0.02", "Mg17 0.105 -4.125 2.025 +1.67 -0.13", "Mg18 -4.125 -2.025 -0.104 +1.67 -0.13"]}, "references": {"F_O(+1)": "One F lies on a 6-fold site of O, with 6 Mg at 2.21 Å."}, "primitive_cell_Å": ["2.1019 -2.1019 0.0000", "-2.1019 0.0000 -2.1019", "2.1019 2.1019 0.0000"], "supercell_matrix": [[1, 4, 5], [-1, -2, 3], [3, -2, -1]], "nearest_image_Å": 12.6}, "run_times": ["r²SCAN relaxation in VASP, with core levels and a triplet's single point, 2 runs (160 to 161 atoms): 283 to 393 s each on 16 vCPUs (AMD EPYC, Intel Xeon).", "r²SCAN relaxation of the perfect cell in VASP, with core levels and Bader charges (160 atoms): 262 s on 16 vCPUs (AMD EPYC).", "r²SCAN single point in VASP, and its Bader charges in critic2, 3 runs (160 to 161 atoms): 228 to 300 s each on 16 vCPUs (AMD EPYC).", "r²SCAN single points without a core hole and with each, in VASP, from a semilocal warm-up, 4 runs (160 to 161 atoms): 244 to 734 s each on 16 vCPUs (AMD EPYC, Intel Xeon).", "HSE06 single point without a core hole, in VASP, from a semilocal warm-up, 3 runs (160 to 161 atoms): 462 to 584 s each on 16 vCPUs (AMD EPYC, Intel Xeon).", "HSE06 single point with a core hole, in VASP, from a semilocal warm-up, 6 runs (160 to 161 atoms): 546 to 789 s each on 16 vCPUs (AMD EPYC).", "PBEsol single points without a core hole and with each, in VASP, from a semilocal warm-up, 4 runs (160 to 161 atoms): 106 to 313 s each on 16 vCPUs (AMD EPYC, Intel Xeon).", "PBEsol single point without a core hole, in VASP, from a semilocal warm-up (160 atoms): 59 s on 16 vCPUs (AMD EPYC)."]}